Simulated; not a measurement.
{"formula": "CsNa5Se3", "space_group": "Cmcm", "property": "effective masses", "method": {"name": "r²SCAN+rVV10 without spin–orbit coupling or phonons, as the bare bands' conductivity masses, averaged over each edge's carriers at 300 K", "program": "The DFT code and BoltzTraP2 26.3.1", "known_error": "In our tests against HSE06 with spin–orbit coupling, r²SCAN's mean masses were 8% off for the electrons of 12 semiconductors and 13% off for the holes of nine, which were mostly too light."}, "notes": ["A carrier's mass is the harmonic mean over directions.", "The distance to the next band is the least at one k-point, among the states within 0.1 eV of the edge.", "The remaining notes are on the crystal's structure and ground state.", "The gap in r²SCAN+rVV10 is typically 20 to 30% too narrow, by our tests."], "structure": {"cell": {"a": 4.668, "b": 15.512, "c": 13.632}, "sites": [["Cs", "4c", 0, 0.1758, 0.25], ["Na", "4a", 0, 0, 0], ["Na", "8f", 0, 0.1934, 0.5647], ["Na", "8f", 0, 0.4582, 0.1413], ["Se", "4c", 0, 0.9076, 0.25], ["Se", "8f", 0, 0.3752, 0.545]], "relaxed_in": "r²SCAN+rVV10", "starting_structure": "a calculated one from the Alexandria database"}, "values": {"electron_mass_mₑ": 0.26, "electron_masses_by_direction_mₑ": {"along c": 0.25, "along b": 0.26, "along a": 0.27}, "electron_density_of_states_mass_mₑ": 0.25, "effective_density_of_conduction_states_at_300_K_per_cm3": 3.2e+18, "conduction_bottom_at": "Γ", "distance_to_the_next_conduction_band_eV": 1.26, "hole_mass_mₑ": 2.3, "hole_masses_by_direction_mₑ": {"along b": 0.95, "along a": 5.1, "along c": 16}, "hole_density_of_states_mass_mₑ": 7.2, "effective_density_of_valence_states_at_300_K_per_cm3": 4.8e+20, "valence_top_at": "Γ", "distance_to_the_next_valence_band_eV": 0.0}, "ground_state": {"method": "r²SCAN+rVV10", "program": "dft", "energy_above_hull_meV_per_atom": 38, "magnetic_order": "none"}, "run_times": {"this_property": ["r²SCAN+rVV10 single point with band energies, 6 runs (18 atoms, 24 k-points): from 5 s (bands at 30 k-points) to 63 s (bands at 320 k-points) on 16 vCPUs, summing to 3.3 min.", "r²SCAN+rVV10 single point with band energies (18 atoms, 24 k-points, bands at 1 k-point): 25 s on 4 vCPUs (Intel Xeon).", "BoltzTraP2, band interpolation and Boltzmann transport (18 atoms, 12 bands, 546 irreducible k-points): 10 s on 4 vCPUs (AMD EPYC).", "Together these used 55 vCPU-minutes."]}}